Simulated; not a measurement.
{"formula": "K2SnSi6O15", "space_group": "P-1", "property": "spin–orbit splittings at the band edges", "method": {"name": "r²SCAN with spin–orbit coupling", "program": "dft", "known_error": "In our tests on 11 semiconductors with no atom heavier than tellurium, r²SCAN's split-off energies were typically 5% under the measured ones (in Carrier and Wei, arXiv:cond-mat/0403409), while its gaps are usually too narrow, and its spin splittings have had only one test against measurement (Sakano et al., arXiv:1205.3005)."}, "notes": ["The bands, and so the gap, were made self-consistent with spin–orbit coupling, with no atom moved.", "The crystal has an inversion, which with time reversal keeps every level twofold, so no band's spins are split.", "Coordinates of k are in the reciprocal axes of the conventional cell.", "The remaining notes are on the crystal's structure and ground state.", "The gap in r²SCAN is typically 20 to 30% too narrow, by our tests."], "structure": {"cell": {"a": 6.962, "b": 7.325, "c": 7.59, "alpha": 99.57, "beta": 105.78, "gamma": 112.98}, "sites": [["K", "2i", 0.2935, 0.7174, 0.8108], ["Sn", "1a", 0, 0, 0], ["Si", "2i", 0.1517, 0.8361, 0.3708], ["Si", "2i", 0.3053, 0.1946, 0.7463], ["Si", "2i", 0.3147, 0.4995, 0.3166], ["O", "1h", 0.5, 0.5, 0.5], ["O", "2i", 0.1078, 0.2775, 0.1981], ["O", "2i", 0.1156, 0.2675, 0.6591], ["O", "2i", 0.1894, 0.9151, 0.1946], ["O", "2i", 0.2191, 0.6513, 0.4005], ["O", "2i", 0.2773, 0.1113, 0.9238], ["O", "2i", 0.2928, 0.0166, 0.5779], ["O", "2i", 0.449, 0.6038, 0.1835]], "relaxed_in": "r²SCAN", "starting_structure": "a guess, made by putting other elements into another crystal's structure, and relaxing or resizing it with learned potentials"}, "values": {"r²SCAN_gap_without_the_coupling_eV": 5.17, "r²SCAN_gap_with_the_coupling_eV": 5.17, "valence_top_at": "zone-boundary point k = (−0.5, 0.5, 0.5)", "conduction_bottom_at": "Γ", "valence_spin_splitting_meV": 0, "valence_spin_splitting_coefficient_α_eV_Å": 0, "conduction_spin_splitting_meV": 0, "conduction_spin_splitting_coefficient_α_eV_Å": 0}, "ground_state": {"method": "r²SCAN", "program": "dft", "energy_above_hull_meV_per_atom": 0, "magnetic_order": "none"}, "notes_on_the_results": {"notes": ["Without the coupling, neither edge is a threefold level that lies clear of the other bands, so no split-off energy is given."]}, "run_times": {"this_property": ["r²SCAN+SOC single point with band energies (24 atoms, 36 k-points, with a search for the band edges over many further k-points): 30 s on 16 vCPUs (Intel Xeon)."]}}